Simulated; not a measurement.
{"property": "adsorption energy", "adsorbate": "HBr", "adsorbate_name": "hydrogen bromide", "adsorbate_formula": "HBr", "surface": "Ru(0001), with a full layer of H in fcc hollows", "series": ["Adsorption of the hydrides of Ge, As, Se and Br on Ru(0001), with a full layer of H in fcc hollows, changing the element", "Adsorption of the hydrogen halides on Ru(0001), with a full layer of H in fcc hollows, changing the halogen", "Adsorption of HBr on Ru(0001), changing how the surface is ended"], "definition": "The energy of the slab with one adsorbate, less those of the relaxed clean slab and the free adsorbate, so that a negative one means binding. It has no zero-point, thermal or spin–orbit term.", "method": "Plane-wave PAW DFT, with a dipole correction and Gaussian smearing of 0.2 eV, extrapolated to none. r²SCAN+rVV10 relaxed the slabs at a cutoff of 570 eV with a shifted 2×2 mesh, and their energies are single points with a shifted 3×3 mesh. rev-vdW-DF2 and vdW-DF2 each relaxed the lowest structure and its references again, with no search of its own (so a looser form may be lower in it) and with the slab scaled to its own lattice, at 510 eV (570 for vdW-DF2). The free adsorbate is in a box, at Γ with 0.01 eV of smearing. The DFT code's cutoffs are the middle of a smooth edge, and its single points have its search for lower electronic states. The slab's runs have no spin.", "slab": "The slab was cut from the bulk crystal, with 4 atomic layers. The lowest 2 are held at the bulk's places. Its cell has 64 Ru and 16 H, and one adsorbate on one side, which is 0.99 per nm².", "search": "The learned potential PET-MAD with D3 and another learned potential proposed poses from 208 starts and 24 further moves. DFT took a few steps in 10 trials, and went on to relax 4. The search was for the whole molecule, and didn't look for its reactions, whose products may lie much lower. Starts were put in contact, so a barrier may lie between the gas and a structure here.", "known_errors": "This sort of face wasn't checked against measurements. On others r²SCAN+rVV10 mostly bound small adsorbates too strongly, with mean errors of 23% for atoms, radicals and CO on bare metals, 31% for other molecules there and 41% on bare conducting compounds. Against the RPA on its own structures, on Cu, Ru, Mo and TiN, r²SCAN+rVV10 bound molecules more strongly by 0.42 eV on average (44%, in 38 cases), and atoms and radicals by 0.45 eV (12%, in 17). rev-vdW-DF2 did so by 21% and 13%. In 70 random cases, two searches that were at least as thorough as this one differed by over 0.05 eV in five (by up to 1.2 eV, or about 50%), and in a sixth only one of them found a minimum with the molecule whole. So a lower structure is missed in a few per cent or more. In 25 cases, 1.3 to 2 times the area moved the energy by 0.02 eV on average (1%), and 0.19 at most. On ten metallic faces two more held layers moved CO's and O's energies by 0.06 eV on average (2%), and by 0.13 at most.", "adsorption_energy_eV": {"r²SCAN+rVV10": -0.21, "rev-vdW-DF2": -0.18, "vdW-DF2": -0.17}, "agreement": "The 3 functionals agree on the sign. They span 0.04 eV, or 19% of r²SCAN+rVV10's value.", "in_r²SCAN+rVV10": {"geometry": {"about": "A bond here is a distance within 0.4 Å of the sum of two covalent radii, or 0.3 Å with H.", "binding": "No atom of it is within bonding distance of the surface, and it has no ordinary hydrogen bond.", "pair_that_comes_nearest_to_a_bond_ang": {"adsorbate H to surface Ru": 2.69}, "height_of_its_lowest_Br_over_the_outermost_Ru_ang": 4.13, "its_most_changed_bonds_free_and_adsorbed_ang": {"Br–H": [[1.418, 1.432]]}, "largest_move_in_the_slab_but_for_H_ang": {"Ru": 0.0}, "shortest_distance_to_its_periodic_images_ang": 10.79}, "parts_of_the_energy_eV": {"straining_the_slab": 0.0, "straining_the_adsorbate": 0.0, "joining_the_two_in_those_shapes": -0.21}, "rVV10's_term_within_the_whole_eV": -0.13, "bader_charges_e": {"net_on_the_adsorbate's_atoms": -0.04}, "dipole_of_the_free_adsorbate_debye": 0.83, "work_function_clean_and_covered_eV": [5.08, 5.45], "d_band_centre_of_the_clean_site_from_the_fermi_level_eV": {"Ru": -1.82}, "vibrations": {"about": "Harmonic and unscaled. The slab is fixed. Modes against the surface are rough, and those under 100 cm⁻¹ aren't listed.", "free_per_cm": [2640], "adsorbed_per_cm": [2435, 127, 119], "change_of_zero_point_energy_on_adsorption_eV": 0.01}, "structure": {"about": "In Å, from the slab's nearest atom, with z along the outward normal.", "cell_ang": [[10.788, 0.0, 0.0], [-5.394, 9.343, 0.0], [0.0, 0.0, 24.0]], "adsorbate": ["Br -1.29 0.77 3.10", "H -1.32 0.75 1.67"], "nearest_atoms_of_the_slab": ["H 0.00 0.00 0.00", "H -2.69 0.00 0.00", "H -1.35 2.33 0.00", "Ru -1.35 0.78 -1.02", "H -1.34 -2.34 0.01", "H 1.35 2.33 0.01", "H -4.04 2.33 0.01", "Ru 0.00 -1.56 -1.03", "Ru 1.35 0.78 -1.03", "Ru -2.70 -1.56 -1.03", "Ru 0.00 3.12 -1.03", "Ru -4.05 0.78 -1.03", "Ru -2.70 3.12 -1.03"]}}, "as_the_other_functionals_relaxed_it": {"rev-vdW-DF2": {"lattice_longer_by_percent": 0.5, "distance_from_its_H_to_Ru_ang": 2.72}, "vdW-DF2": {"lattice_longer_by_percent": 3.6, "distance_from_its_H_to_Ru_ang": 2.92}}, "orbital_levels_from_the_vacuum_eV": {"about": "An empty level within 1.2 eV of the vacuum is left out.", "r²SCAN+rVV10": {"free_adsorbate": {"highest_filled": -7.74}}}, "runs_below": "They are those on the slab with its adsorbate, and any that ran out of memory. The references' had like inputs, and are left out with their warnings. The first steps were stopped after six on purpose, which the DFT code can call a failure.", "run_times": ["relaxations with a learned potential, and not DFT (82 atoms): 11 s on one shared H100.", "search for poses with the learned potential PET-MAD-S 1.6.0 and D3 (82 atoms): 404 s on 16 vCPUs (Intel Xeon).", "r²SCAN+rVV10 first steps from several poses in the DFT code, 3 runs (82 atoms): 315 to 550 s each on 8 vCPUs (AMD EPYC).", "r²SCAN+rVV10 relaxation (82 atoms): 60 s on 8 vCPUs (AMD EPYC).", "r²SCAN+rVV10 forces at displaced structures, for vibrations, in the DFT code (82 atoms): 689 s on 8 vCPUs (AMD EPYC).", "r²SCAN+rVV10 single point, 4 runs (82 atoms): 247 to 691 s each on 8 vCPUs (AMD EPYC, Intel Xeon).", "rev-vdW-DF2 relaxation (82 atoms): 83 s on 8 vCPUs (AMD EPYC).", "rev-vdW-DF2 single point (82 atoms): 93 s on 8 vCPUs (AMD EPYC).", "vdW-DF2 relaxation (82 atoms): 113 s on 8 vCPUs (AMD EPYC).", "vdW-DF2 single point (82 atoms): 67 s on 8 vCPUs (AMD EPYC)."]}